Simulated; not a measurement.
{"formula": "KReH2Br8", "space_group": "P-1", "property": "magnetic ordering temperature, exchange couplings and magnons", "method": {"name": "r²SCAN+rVV10 fit to collinear orders' energies, with a classical Monte Carlo", "program": "The DFT code and UppASD 6.0.2", "known_error": "On insulators in our tests, it came within a quarter of the measured ordering temperature for 8 of 17, and was mostly too high."}, "notes": ["These values belong to the calculated collinear order, which may well not be the real one, and another order would have others.", "The couplings are from the energies of collinear orders, with the relaxed crystal held. 14 runs were made, in cells of up to 24 atoms. The k-meshes have 60 to 72 points.", "The Curie–Weiss temperature is much rougher than an ordering temperature, and can have the wrong sign where couplings compete.", "A coupling's neighbours are the number of such pairs that an atom of its first site has, on average.", "With the same couplings, quantum spins S would have mean-field and Curie–Weiss temperatures (S + 1)/S times as large as these classical ones.", "The values leave out spin–orbit coupling.", "The remaining notes are on the crystal's structure and ground state.", "Without a U, the gap in r²SCAN+rVV10 of a compound with moments on an open d shell can be several times too narrow.", "The magnetic orders were compared without spin–orbit coupling, which is strong on Re, and can change which is lowest.", "r²SCAN+rVV10 can choose the wrong magnetic order, or give one to a crystal that really has none."], "caution": "Some of these results are doubtful; see the notes after them.", "structure": {"cell": {"a": 6.36, "b": 6.414, "c": 8.983, "alpha": 74.97, "beta": 82.19, "gamma": 78.87}, "sites": [["K", "1a", 0, 0, 0], ["Re", "1b", 0, 0, 0.5], ["H", "2i", 0.4354, 0.7275, 0.2732], ["Br", "2i", 0.1342, 0.2336, 0.2492], ["Br", "2i", 0.0999, 0.25, 0.6356], ["Br", "2i", 0.3611, 0.775, 0.525], ["Br", "2i", 0.4883, 0.6999, 0.116]], "relaxed_in": "r²SCAN+rVV10", "starting_structure": "a calculated one from the Alexandria database"}, "values": {"curie_temperature_K": null, "mean_field_temperature_K": null, "curie_weiss_temperature_K": 151, "model_keeps_the_order": null, "magnon_bandwidth_meV": null, "mean_spins_with_what_they_induce_μB": {"Re": 2.0}, "chief_couplings": [{"pair": "Re–Re", "distance_Å": 6.36, "neighbours": 2, "J_meV": 6.0}, {"pair": "Re–Re", "distance_Å": 6.41, "neighbours": 2, "J_meV": 11.6}, {"pair": "Re–Re", "distance_Å": 8.11, "neighbours": 2, "J_meV": 2.0}, {"pair": "Re–Re", "distance_Å": 8.98, "neighbours": 2, "J_meV": -0.11}]}, "ground_state": {"method": "r²SCAN+rVV10", "program": "dft", "energy_above_hull_meV_per_atom": 33, "magnetic_order": "ferromagnetic", "kind_of_order_is_decided_in_this_method": false}, "notes_on_the_results": {"notes": ["They are fitted to E = −Σ J e·e over pairs of unit vectors, so a positive J favours parallel spins. There are 4 couplings, out to 9.0 Å, which take in those of longer bonds. The fit misses the energies by 0.11 meV per spin, where those energies span 36 meV per spin. In this method it is a metal, whose couplings can reach much further than these cells show, so the fit is rougher than an insulator's.", "All of one atom's couplings add up to: Re +39.1 meV.", "Cooled in UppASD, the model ends in another collinear order, 0.22 meV per spin below this order. That gain is 1.1% of the cooled state's energy. In that state the Re–Re pairs at 8.98 Å that are parallel in this order have a mean cosine of −1.00. The gain is under twice what the fit misses its own energies by, so it doesn't show which state is really lower.", "In a classical Monte Carlo (UppASD) the cooled state orders at 77 K, against 153 K in mean field. Since that state isn't the collinear order that was calculated, neither of its temperatures is given as a value. In one direction its order has next to no stiffness, since its layers or chains are hardly coupled or since couplings cancel, and a lone layer or chain of such spins never quite orders. So the Monte Carlo's figure is only an estimate: the temperature at which the order spreads across the finite sample that was simulated, or across one of its layers. Whether and where the real crystal orders would depend on its anisotropy and on quantum fluctuations, which are left out.", "The remaining notes are on the crystal's structure and ground state.", "The magnetic order is undecided, since the lowest states are too close to rank with confidence."]}, "run_times": {"this_property": ["r²SCAN+rVV10 single point, 14 runs (24 atoms, spin-polarised): from 15 s (60 k-points) to 57 s (72 k-points) on 16 vCPUs, summing to 8.1 min.", "UppASD, classical Heisenberg Monte Carlo temperature scan with the model's ground state (1 spin and 4 couplings per cell, supercells of some thousands of spins): 40 s on 16 vCPUs (AMD EPYC).", "Together these used 2.3 vCPU-hours."]}}